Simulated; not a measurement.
{"formula": "La3Rh2In3Ge", "space_group": "P-62m", "property": "relaxed structure and formation energy", "method": {"name": "r²SCAN", "program": "dft", "known_error": "On alloys and other crystals with few anions or none in our tests, it missed measured formation enthalpies by 0.05 eV per atom and volumes by 1.5% on average. Its competing phases and elements may have used any of our builds. Put on one zero, their energies agreed within 0.13 meV per atom in nine of ten, but about one magnetic run in fifty ended in another state."}, "notes": ["A learned potential took the relaxation's first steps, and DFT finished it. No distortion of lower symmetry was looked for, except any that an order of spins or orbitals brings, so the crystal may be unstable against one.", "The hull is built from a list of measured and predicted phases of these elements, in the same method. Most of those were relaxed by a learned potential and then loosely by DFT, which in a few left the potential's cell as it was.", "In our tests the cohesive energies of 22 transition metals missed by 0.4 eV per atom on average, and a compound carries its elements' errors in proportion.", "The states at the Fermi level are averaged over about 0.1 eV.", "The formation energy is relative to double hcp La, fcc Rh, tetragonal In and diamond Ge.", "Our list of phases has no other structure of this formula, so none was compared."], "values": {"formation_energy_eV_per_atom": -0.732, "energy_above_hull_meV_per_atom": 107, "cohesive_energy_eV_per_atom": 4.48, "band_gap_eV": 0.0, "states_at_fermi_level_per_eV_per_atom": 0.45, "unenhanced_sommerfeld_coefficient_mJ_per_K2_per_mol_of_atoms": 1.06, "density_g_per_cm3": 7.94, "volume_Å3_per_atom": 24.17, "magnetic_order": "none", "dimensions_of_bonding": 3, "is_polar": false, "nearest_neighbours_Å": {"In–Ge": 2.91, "Rh–In": 2.91, "La–Rh": 3.14}, "neighbours": {"La": "4 Rh at 3.14 Å, 1 Ge at 3.19 Å and 6 In (2 at 3.29 and 4 at 3.48 Å)", "Rh": "3 In at 2.91 Å and 6 La at 3.14 Å", "In": "2 Rh at 2.91 Å, 2 Ge at 2.91 Å, 6 La (2 at 3.29 and 4 at 3.48 Å) and 2 In at 3.53 Å", "Ge": "6 In at 2.91 Å and 3 La at 3.19 Å"}, "lowest_mixture_of_other_formulas": [{"formula": "LaRhIn", "space_group": "Pnma", "share_of_atoms": 0.5, "formation_energy_eV_per_atom": -0.824, "structure_is_by_analogy": true}, {"formula": "La3RhIn3Ge2", "space_group": "P-62m", "share_of_atoms": 0.5, "formation_energy_eV_per_atom": -0.853, "structure_is_from": "OQMD"}], "energy_above_that_mixture_meV_per_atom": 107}, "structure": {"cell": {"a": 7.771, "c": 4.16}, "sites": [["La", "3f", 0.41, 0, 0], ["Rh", "2d", "1/3", "2/3", 0.5], ["In", "3g", 0.7381, 0, 0.5], ["Ge", "1a", 0, 0, 0]], "relaxed_in": "r²SCAN", "before_relaxation": {"source": "a calculated one from the Open Quantum Materials Database", "space_group": "P-62m", "cell": {"a": 7.784, "c": 4.183}, "sites": [["La", "3f", 0.4099, 0, 0], ["Rh", "2d", "1/3", "2/3", 0.5], ["In", "3g", 0.7382, 0, 0.5], ["Ge", "1a", 0, 0, 0]]}}, "notes_on_the_results": {"notes": ["No lower state came from starting with parallel or opposed spins."]}, "run_times": {"relaxation_and_ground_state": ["The learned potential PET-MAD, first guess at the structure, which DFT may not use (9 atoms): 27 s on 4 vCPUs (AMD EPYC).", "r²SCAN single point, 9 runs (9 atoms): from 14 s (225 k-points, light settings) to 37 s (588 k-points) on 4 vCPUs (Intel Xeon), summing to 3.8 min.", "r²SCAN single point, 3 runs (18 atoms, spin-polarised, light settings): from 8 s (5×5×5 k-mesh) to 47 s (162 k-points) on 16 vCPUs, summing to 63 s.", "r²SCAN relaxation (9 atoms, 225 k-points, 5 steps): 35 s on 4 vCPUs (Intel Xeon).", "r²SCAN single point with band energies (9 atoms, 250 k-points, bands at 120 k-points): 26 s on 16 vCPUs (Intel Xeon).", "Together these used 43 vCPU-minutes."]}}